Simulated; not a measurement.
{"formula": "YMgScS4", "space_group": "Imma", "property": "infrared spectrum", "method": {"name": "r²SCAN, from the harmonic vibrations at Γ and the Born charges", "program": "dft", "known_error": "In our tests of r²SCAN on 200 measured infrared and Raman lines of 41 crystals, half of the frequencies were within 1.6% and nine in ten within 7%, soft ones worst, but no intensity was compared with a measurement."}, "notes": ["By symmetry, the optical modes are 5Ag + 2B1g + 4B2g + 4B3g, seen in Raman spectra alone; 8B1u + 6B2u + 6B3u, seen in infrared spectra alone; and 4Au, seen in neither.", "Only a few kinds of bond are examined in naming a mode's motion, so it may also stretch others.", "The lines are at their harmonic, transverse frequencies. Stability away from Γ wasn't calculated. Intensities are areas, averaged over directions and for a mole of the formula as it's written. A relative one has the largest as 100, and is null where symmetry forbids the line. Brackets give the direction of the field that is absorbed. Only the main shares of the kinetic energy are given.", "The remaining notes are on the crystal's structure and ground state.", "The gap in r²SCAN is typically 20 to 30% too narrow, by our tests."], "caution": "Some of these results are doubtful; see the notes after them.", "structure": {"cell": {"a": 7.642, "b": 7.774, "c": 10.908}, "sites": [["Y", "4a", 0, 0, 0], ["Mg", "4e", 0, 0.25, 0.6256], ["Sc", "4c", 0.25, 0.25, 0.25], ["S", "8h", 0, 0.0197, 0.2496], ["S", "8i", 0.246, 0.25, 0.0124]], "relaxed_in": "r²SCAN", "starting_structure": "a calculated one from the Alexandria database"}, "values": {"infrared_active_lines": 20, "strongest_line_cm-1": 203, "its_intensity_km_per_mol": 900, "total_intensity_km_per_mol": 4089, "highest_polar_longitudinal_frequency_cm-1": 396, "lines": [{"frequency_cm-1": 71, "symmetry": "Au", "relative_intensity": null, "raman_active": false, "kinetic_energy": "Y 61%, S 28%"}, {"frequency_cm-1": 72, "symmetry": "B2u (∥ b)", "relative_intensity": 0, "raman_active": false, "kinetic_energy": "Y 63%, S 25%"}, {"frequency_cm-1": 87, "symmetry": "B3u (∥ a)", "relative_intensity": 0, "raman_active": false, "kinetic_energy": "Sc 42%, S 34%, Y 23%"}, {"frequency_cm-1": 118, "symmetry": "B2u (∥ b)", "relative_intensity": 0, "raman_active": false, "kinetic_energy": "Y 41%, S 30%, Mg 24%"}, {"frequency_cm-1": 128, "symmetry": "B1u (∥ c)", "relative_intensity": 0, "raman_active": false, "kinetic_energy": "S 31%, Y 28%, Mg 24%"}, {"frequency_cm-1": 131, "symmetry": "B1u (∥ c)", "relative_intensity": 1, "raman_active": false, "kinetic_energy": "Y 56%, Sc 26%, S 18%"}, {"frequency_cm-1": 140, "symmetry": "B3u (∥ a)", "relative_intensity": 3, "raman_active": false, "kinetic_energy": "S 45%, Sc 27%, Mg 24%"}, {"frequency_cm-1": 142, "symmetry": "Au", "relative_intensity": null, "raman_active": false, "kinetic_energy": "Sc 66%, Y 18%, S 16%"}, {"frequency_cm-1": 175, "symmetry": "B3g", "relative_intensity": null, "raman_active": true, "kinetic_energy": "S 53%, Mg 47%"}, {"frequency_cm-1": 183, "symmetry": "B2g", "relative_intensity": null, "raman_active": true, "kinetic_energy": "S 70%, Mg 30%"}, {"frequency_cm-1": 184, "symmetry": "Ag", "relative_intensity": null, "raman_active": true, "kinetic_energy": "S 54%, Mg 46%"}, {"frequency_cm-1": 189, "symmetry": "B1g", "relative_intensity": null, "raman_active": true, "kinetic_energy": "S 100%", "motion": "stretches Sc–S"}, {"frequency_cm-1": 203, "symmetry": "B3u (∥ a)", "relative_intensity": 100, "raman_active": false, "kinetic_energy": "Sc 51%, S 44%", "motion": "stretches Sc–S"}, {"frequency_cm-1": 205, "symmetry": "B2g", "relative_intensity": null, "raman_active": true, "kinetic_energy": "S 75%, Mg 25%"}, {"frequency_cm-1": 210, "symmetry": "B3g", "relative_intensity": null, "raman_active": true, "kinetic_energy": "S 93%"}, {"frequency_cm-1": 211, "symmetry": "Ag", "relative_intensity": null, "raman_active": true, "kinetic_energy": "S 92%"}, {"frequency_cm-1": 211, "symmetry": "B1u (∥ c)", "relative_intensity": 82, "raman_active": false, "kinetic_energy": "S 56%, Y 33%"}, {"frequency_cm-1": 217, "symmetry": "Au", "relative_intensity": null, "raman_active": false, "kinetic_energy": "S 72%, Sc 21%", "motion": "stretches Sc–S"}, {"frequency_cm-1": 218, "symmetry": "B2u (∥ b)", "relative_intensity": 85, "raman_active": false, "kinetic_energy": "S 60%, Y 28%"}, {"frequency_cm-1": 218, "symmetry": "B1g", "relative_intensity": null, "raman_active": true, "kinetic_energy": "S 100%"}, {"frequency_cm-1": 224, "symmetry": "B3u (∥ a)", "relative_intensity": 1, "raman_active": false, "kinetic_energy": "S 66%, Sc 17%", "motion": "stretches Sc–S"}, {"frequency_cm-1": 226, "symmetry": "B2u (∥ b)", "relative_intensity": 7, "raman_active": false, "kinetic_energy": "S 74%, Y 24%"}, {"frequency_cm-1": 254, "symmetry": "B1u (∥ c)", "relative_intensity": 3, "raman_active": false, "kinetic_energy": "S 85%", "motion": "stretches Sc–S"}, {"frequency_cm-1": 255, "symmetry": "Au", "relative_intensity": null, "raman_active": false, "kinetic_energy": "S 85%"}, {"frequency_cm-1": 268, "symmetry": "B3g", "relative_intensity": null, "raman_active": true, "kinetic_energy": "S 82%, Mg 18%"}, {"frequency_cm-1": 268, "symmetry": "B2g", "relative_intensity": null, "raman_active": true, "kinetic_energy": "S 93%", "motion": "stretches Sc–S"}, {"frequency_cm-1": 269, "symmetry": "B1u (∥ c)", "relative_intensity": 15, "raman_active": false, "kinetic_energy": "Sc 58%, S 31%"}, {"frequency_cm-1": 272, "symmetry": "Ag", "relative_intensity": null, "raman_active": true, "kinetic_energy": "S 89%"}, {"frequency_cm-1": 278, "symmetry": "B2u (∥ b)", "relative_intensity": 11, "raman_active": false, "kinetic_energy": "Mg 60%, Sc 22%", "motion": "stretches Mg–S"}, {"frequency_cm-1": 283, "symmetry": "B1u (∥ c)", "relative_intensity": 6, "raman_active": false, "kinetic_energy": "Mg 55%, Sc 28%", "motion": "stretches Mg–S"}, {"frequency_cm-1": 287, "symmetry": "B3u (∥ a)", "relative_intensity": 9, "raman_active": false, "kinetic_energy": "Mg 42%, Sc 40%, Y 17%"}, {"frequency_cm-1": 313, "symmetry": "B3g", "relative_intensity": null, "raman_active": true, "kinetic_energy": "S 73%, Mg 27%", "motion": "stretches Mg–S"}, {"frequency_cm-1": 314, "symmetry": "B2u (∥ b)", "relative_intensity": 38, "raman_active": false, "kinetic_energy": "S 52%, Sc 37%", "motion": "stretches Sc–S"}, {"frequency_cm-1": 314, "symmetry": "B1u (∥ c)", "relative_intensity": 30, "raman_active": false, "kinetic_energy": "S 58%, Sc 28%", "motion": "stretches Sc–S"}, {"frequency_cm-1": 319, "symmetry": "Ag", "relative_intensity": null, "raman_active": true, "kinetic_energy": "S 74%, Mg 26%", "motion": "stretches Mg–S"}, {"frequency_cm-1": 325, "symmetry": "B3u (∥ a)", "relative_intensity": 47, "raman_active": false, "kinetic_energy": "S 65%, Mg 21%", "motion": "stretches Mg–S"}, {"frequency_cm-1": 335, "symmetry": "B2g", "relative_intensity": null, "raman_active": true, "kinetic_energy": "S 62%, Mg 38%", "motion": "stretches Mg–S"}, {"frequency_cm-1": 340, "symmetry": "B1u (∥ c)", "relative_intensity": 14, "raman_active": false, "kinetic_energy": "S 72%"}, {"frequency_cm-1": 350, "symmetry": "Ag", "relative_intensity": null, "raman_active": true, "kinetic_energy": "S 91%", "motion": "stretches Mg–S"}]}, "ground_state": {"method": "r²SCAN", "program": "dft", "energy_above_hull_meV_per_atom": 16, "magnetic_order": "none"}, "notes_on_the_results": {"notes": ["The second strongest line, at 218 cm⁻¹, is 85% as strong as the strongest, so a small error could make them change places.", "The Born charges, as means over directions and each element's atoms, are 3.55 for Y, 2.42 for Mg, 3.52 for Sc and −2.37 for S. A line's dipole needn't follow from the mean Born charges, since their principal values run from 2.57 to 5.08 for Y and from 2.65 to 4.82 for Sc."]}, "run_times": {"this_property": ["r²SCAN DFPT Γ-point phonons, permittivity and Born charges with their ground state (14 atoms, 48 k-points, further k-points of its own for the field's response): 44 s on 16 vCPUs (Intel Xeon)."]}}